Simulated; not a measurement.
{"formula": "MgMn2S4", "space_group": "Imma", "property": "magnetic ordering temperature, exchange couplings and magnons", "method": {"name": "r²SCAN fit to collinear orders' energies, with a classical Monte Carlo", "program": "The DFT code and UppASD 6.0.2", "known_error": "On insulators in our tests, it came within a quarter of the measured ordering temperature for 8 of 17, and was mostly too high."}, "notes": ["These values belong to the calculated collinear order, which may well not be the real one, and another order would have others.", "The couplings are from the energies of collinear orders, with the relaxed crystal held. 23 runs were made, in cells of up to 28 atoms. The k-meshes have 32 to 64 points. The order's distortion, which is averaged out of the structure, is left out of these runs too. It lowers the calculated order, so the model can understate that order's stability and its ordering temperature.", "The Curie–Weiss temperature is much rougher than an ordering temperature, and can have the wrong sign where couplings compete.", "For Cr, Mn, Fe and Ni, r²SCAN's couplings are about 1.2 to 2.2 times too strong (judging by Alaei et al., arXiv:2504.15764). Classical spins order too low, which partly hides that in the temperature.", "An element's sites are numbered as they come in the structure.", "The remaining notes are on the crystal's structure and ground state.", "r²SCAN can choose the wrong magnetic order, or give one to a crystal that really has none."], "caution": "Some of these results are doubtful; see the notes after them.", "structure": {"cell": {"a": 7.07, "b": 7.352, "c": 10.174}, "sites": [["Mg", "4a", 0, 0, 0], ["Mn", "4b", 0, 0, 0.5], ["Mn", "4c", 0.25, 0.25, 0.25], ["S", "8h", 0, 0.0316, 0.2507], ["S", "8i", 0.2489, 0.25, 0.4839]], "relaxed_in": "r²SCAN", "starting_structure": "a calculated one from the Alexandria database"}, "values": {"neel_temperature_K": null}, "ground_state": {"method": "r²SCAN", "program": "dft", "energy_above_hull_meV_per_atom": 42, "magnetic_order": "antiferromagnetic"}, "notes_on_the_results": {"notes": ["The fit is too poor for any of the figures below to be given as a value. Such a misfit comes from couplings of more than two spins, from orbitals that are filled differently in different orders, or from longer couplings than could be fitted.", "They are fitted to E = −Σ J e·e over pairs of unit vectors, so a positive J favours parallel spins. There are 7 couplings, out to 6.3 Å, which take in those of longer bonds. Of the couplings, 3 are too small to tell from none, and taken as none. The fit misses the energies by 2.1 meV per spin, where those energies span 26 meV per spin. The spins are Mn1 5.0 and Mn2 3.0 μB, by the orders' net moments.", "The chief couplings in meV, each with the first atom's number of such neighbours and how their spins lie: Mn2–Mn2 +19.5 (2 at 3.53 Å, parallel), −1.8 (4 at 6.28 Å, opposed); Mn1–Mn1 −6.2 (2 at 3.68 Å, opposed); Mn1–Mn2 −3.4 (4 at 6.16 Å, half opposed).", "All of one atom's couplings add up to: Mn1 +12.5, Mn2 +46.0 meV. In such a sum each counts as positive where it favours this order. In the model, parallel spins lie 17 meV per spin above this order, with the structure held.", "Cooled in UppASD, the model ends in a spiral or canted state, 1.2 meV per spin below this order. That gain is 7.5% of the cooled state's energy. In that state the Mn1–Mn2 pairs at 6.16 Å that are parallel in this order have a mean cosine of −0.35, and the Mn1–Mn2 pairs at 6.16 Å that are opposed in this order have a mean cosine of −0.36. The gain is under twice what the fit misses its own energies by, so it doesn't show which state is really lower.", "In a classical Monte Carlo (UppASD) the cooled state orders at 56 K, against 178 K in mean field. That state isn't the collinear order that was calculated. The Curie–Weiss temperature is −49 K for these classical spins.", "With the same couplings, quantum spins that all had one S would have mean-field and Curie–Weiss temperatures (S + 1)/S times as large as these classical ones. But the model's moments differ in size, and if the real spins do too, no such factor holds.", "The remaining notes are on the crystal's structure and ground state.", "Learned potentials relaxed some other structures of this formula and put them higher, and DFT didn't calculate them, so one may still be lower.", "In its magnetic order, a distortion shifts atoms by up to 0.05 Å, which is averaged out in the structure that is given.", "Calculated moments can open a gap as narrow as this crystal's in one that is really a metal, as r²SCAN's do in TaSe₂, though a real gap may also be wider."]}, "run_times": {"this_property": ["r²SCAN single point, 20 runs (spin-polarised): from 9 s to 30 s (both of those: 28 atoms, 36 k-points) on 16 vCPUs, summing to 6.2 min.", "r²SCAN single point, 3 runs (14 atoms, 4×4×4 k-mesh, spin-polarised): 16 to 23 s each on 4 vCPUs (Intel Xeon), summing to 58 s.", "UppASD, classical Heisenberg Monte Carlo temperature scan with the model's ground state (8 spins and 32 couplings per cell, supercells of some thousands of spins): 40 s on 16 vCPUs (Intel Xeon).", "Together these used 1.9 vCPU-hours."]}}